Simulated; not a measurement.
{"formula": "Li2Cu2PuSe4", "space_group": "C2/m", "property": "band gap", "method": {"name": "HSE06, without phonons or spin–orbit coupling", "program": "dft", "known_error": "In our tests HSE06 gave no result for about one crystal in 500."}, "notes": ["The remaining notes are on the crystal's structure and ground state.", "A partly filled 5f shell has several states in r²SCAN, and a calculation can end in one that is up to 0.1 eV per atom above the lowest, with another gap and another ranking of the magnetic orders.", "r²SCAN puts the filled 5f levels of plutonium too high and the empty ones too low, which can close a gap.", "The ground state's two gaps alone don't show whether spin–orbit coupling has inverted the bands.", "r²SCAN can give a metal moments that are too large, or that the real one lacks, and can choose the wrong order."], "caution": "The crystal's structure or ground state is in some doubt; see the notes after the results.", "structure": {"cell": {"a": 14.534, "b": 3.915, "c": 7.684, "beta": 121.15}, "sites": [["Li", "4i", 0.1387, 0, 0.5492], ["Cu", "4i", 0.3173, 0, 0.0142], ["Pu", "2a", 0, 0, 0], ["Se", "4i", 0.2283, 0, 0.2182], ["Se", "4i", 0.4923, 0, 0.7264]], "relaxed_in": "r²SCAN", "starting_structure": "a calculated one from the Alexandria database"}, "values": {"band_gap_eV": null}, "ground_state": {"method": "r²SCAN", "program": "dft", "energy_above_hull_meV_per_atom": 21, "band_gap_eV": 0.0, "band_gap_with_spin_orbit_eV": 0.1, "magnetic_order": "antiferromagnetic"}, "notes_on_the_results": {"notes": ["HSE06 gave no result. The run of HSE06 didn't finish.", "The remaining notes are on the crystal's structure and ground state.", "The ground state's moments on plutonium are the spins alone, without the orbital moments that spin–orbit coupling brings. The real moments on plutonium, and their order, may be quite different, or they may vanish."]}, "run_times": {"this_property": ["HSE06 single point with band energies, 2 runs (18 atoms, 48 k-points, bands at 5 k-points, spin-polarised): 59 min to 3.8 h each on 32 vCPUs.", "PBEsol+U single point, 2 runs (18 atoms, 12 k-points, spin-polarised): 48 to 58 s each on 4 vCPUs (Intel Xeon).", "PBEsol+U search for the lowest filling of the orbitals (18 atoms, 12 k-points, spin-polarised, light settings): 8.9 min on 4 vCPUs (Intel Xeon).", "HSE06 single point with band energies, unfinished (18 atoms, 48 k-points, bands at 5 k-points, spin-polarised): 10 h on 32 vCPUs (Intel Xeon).", "Together these used 473 vCPU-hours."]}}